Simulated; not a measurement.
{"formula": "CaIr2As2", "space_group": "P4/nmm", "property": "orbital make-up of the electronic states", "method": {"name": "r²SCAN, with Löwdin's projections of the states", "program": "our DFT code", "known_error": "In our tests on 61 crystals, our DFT code and VASP agreed within 0.05 eV on a centre and 1 point on a share nine times in ten, but another choice of orbitals often changes a share by 10 to 60% of itself, and typically moves a centre by 0.1 eV, or by 0.3 for an early metal's d and 0.7 for a metal's p."}, "notes": ["Our DFT code projects the states on free atoms' orbitals, made orthogonal by Löwdin's method, and our own script averages over energy, so counts and shares are approximate.", "A shell's centre is the mean energy of the middle 80% of its filled states, over all its element's atoms, and its marks are the means around their 10% and 90% points. Its count includes its share of the bonds, so a formally empty shell has one too.", "Energies are from the Fermi level, and states are counted down to −12 eV, or −17 for As 4s and As 4p. A shell may have gaps between its marks, so its centre is a mean and needn't be a level. Weight in a distant band can pull a mark far out, and the centre too.", "Densities of states are of both spins, and are converged to about 5%, except beside narrow peaks and in dips. Those at the Fermi level are averaged over about 0.1 eV, so beside a steep edge they take in its tail.", "The rest of the states lies in shells that aren't named, such as most elements' outer s, or in no orbital, as between the atoms. Most metals' empty p shells aren't projected on, so their neighbours' counts and shares take in part of that weight.", "The empty d shell of Ca is projected on for the shares, and not for the counts.", "The d shell of Ca is wide enough to take in part of the neighbours' states, so its weight at the Fermi level can be too high.", "These states are calculated without spin–orbit coupling, which would split Ir 5d."], "caution": "The crystal's structure or ground state is in some doubt; see the notes after the results.", "values": {"filled_shells": {"Ir 5d": {"electrons_per_atom": 8.0, "centre_eV": -3.37, "lower_mark_eV": -5.9, "upper_mark_eV": -1.3}, "As 4s": {"electrons_per_atom": 1.6, "centre_eV": -12.49, "lower_mark_eV": -13.8, "upper_mark_eV": -6.4}, "As 4p": {"electrons_per_atom": 3.7, "centre_eV": -5.0, "lower_mark_eV": -7.2, "upper_mark_eV": -1.1}}, "states_at_the_fermi_level_per_eV_per_atom": 0.35, "mean_states_per_eV_per_atom_in_ranges_from_the_fermi_level": {"−1.5 to 0 eV": 0.45, "−0.3 to 0 eV": 0.32, "0 to 0.3 eV": 0.47, "0 to 1.5 eV": 0.42}, "shares_at_the_fermi_level_percent": {"Ir 5d": 42, "As 4p": 29, "Ca 3d": 14, "As 4s": 5, "the rest": 10}, "states_at_the_fermi_level_per_eV_per_atom_of_its_element": {"Ca 3d": 0.24, "Ir 5d": 0.37, "As 4s": 0.044, "As 4p": 0.25}}, "structure": {"origin_choice": 2, "cell": {"a": 4.248, "c": 9.976}, "sites": [["Ca", "2c", 0.25, 0.25, 0.2565], ["Ir", "2a", 0.75, 0.25, 0], ["Ir", "2c", 0.25, 0.25, 0.6198], ["As", "2b", 0.75, 0.25, 0.5], ["As", "2c", 0.25, 0.25, 0.8625]], "relaxed_in": "r²SCAN", "starting_structure": "a calculated one from the Alexandria database"}, "ground_state": {"method": "r²SCAN", "program": "our DFT code", "energy_above_hull_meV_per_atom": 70, "magnetic_order": "none"}, "notes_on_the_results": {"notes": ["Within 1.5 eV of the Fermi level the density of states, per eV and atom and averaged over about 0.1 eV, is highest (0.81) at +0.50 eV. It stays above half of that from +0.08 to +0.72 eV. Within 1.5 eV of the Fermi level it is lowest (0.23) at +1.20 eV.", "The remaining notes are on the crystal's structure and ground state.", "Another structure of this formula, one built by analogy with a form of CaIr₂P₂, in space group P3_221, lies 12 meV per atom below the crystal."]}, "run_times": {"this_property": ["Our DFT code, r²SCAN single point with density of states, 2 runs (10 atoms, 324 k-points, 1,792-point k-mesh for the density of states): 21 to 23 s each on 16 vCPUs (Intel Xeon).", "Of these, the runs added for the analysis of the shells (methods run: r²SCAN) used 6.1 vCPU-minutes.", "Of these, the runs added for the analysis of the Fermi level (methods run: r²SCAN) used 5.6 vCPU-minutes.", "A calculation may also rest on runs that weren't added for it."]}}